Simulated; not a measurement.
{"formula": "Cu6Au2Al", "space_group": "C2/m", "property": "relaxed structure and formation energy", "method": {"name": "r²SCAN", "program": "dft", "known_error": "On alloys and other crystals with few anions or none in our tests, it missed measured formation enthalpies by 0.05 eV per atom and volumes by 1.5% on average. Its competing phases and elements may have used any of our builds. Put on one zero, their energies agreed within 0.13 meV per atom in nine of ten, but about one magnetic run in fifty ended in another state."}, "notes": ["A learned potential took the relaxation's first steps, and DFT finished it. No distortion of lower symmetry was looked for, except any that an order of spins or orbitals brings, so the crystal may be unstable against one.", "The values with spin–orbit coupling rest on a further run, with no atom moved. All the others leave it out.", "The hull is built from a list of measured and predicted phases of these elements, in the same method. Most of those were relaxed by a learned potential and then loosely by DFT, which in a few left the potential's cell as it was.", "In our tests the cohesive energies of 22 transition metals missed by 0.4 eV per atom on average, and a compound carries its elements' errors in proportion.", "The states at the Fermi level are averaged over about 0.1 eV.", "A label such as Cu1 counts that element's sites, in the structure's order.", "The formation energy is relative to fcc Cu, fcc Au and fcc Al.", "Our list of phases has no other structure of this formula, so none was compared."], "values": {"formation_energy_eV_per_atom": -0.052, "energy_above_hull_meV_per_atom": 75, "cohesive_energy_eV_per_atom": 3.81, "band_gap_eV": 0.0, "states_at_fermi_level_per_eV_per_atom": 0.26, "unenhanced_sommerfeld_coefficient_mJ_per_K2_per_mol_of_atoms": 0.61, "density_g_per_cm3": 10.96, "volume_Å3_per_atom": 13.5, "magnetic_order": "none", "formation_energy_with_spin_orbit_eV_per_atom": -0.061, "band_gap_with_spin_orbit_eV": 0.0, "states_at_fermi_level_with_spin_orbit_per_eV_per_atom": 0.26, "dimensions_of_bonding": 3, "is_polar": false, "nearest_neighbours_Å": {"Cu–Cu": 2.47, "Cu–Au": 2.59, "Cu–Al": 2.61}, "neighbours": {"Cu1": "8 Cu at 2.50 to 2.57 Å, 2 Al at 2.61 and 2.66 Å and 2 Au at 2.74 Å [cuboctahedron]", "Cu2": "6 Cu at 2.47 to 2.74 Å, 3 Au (1 at 2.59, 1 at 2.63 and 1 at 2.64 Å) and 1 Al at 2.65 Å", "Au": "8 Cu at 2.59 to 2.74 Å and 2 Al at 2.65 Å", "Al": "8 Cu (2 at 2.61, 4 at 2.65 and 2 at 2.66 Å) and 4 Au at 2.65 Å [cuboctahedron]"}, "shortest_distances_of_other_pairs_Å": {"Au–Au": 3.59, "Al–Al": 3.59}, "lowest_mixture_of_other_formulas": [{"formula": "Cu3Au", "space_group": "Pm-3m", "share_of_atoms": 0.518, "formation_energy_eV_per_atom": -0.041, "structure_is_from": "the Materials Project"}, {"formula": "Cu2AuAl", "space_group": "Pmmn", "share_of_atoms": 0.37, "formation_energy_eV_per_atom": -0.245, "structure_is_by_analogy": true}, {"formula": "Cu5Al", "space_group": "P-62m", "share_of_atoms": 0.111, "formation_energy_eV_per_atom": -0.137, "structure_is_from": "Alexandria"}], "energy_above_that_mixture_meV_per_atom": 75}, "structure": {"cell": {"a": 5.879, "b": 12.037, "c": 3.589, "beta": 106.87}, "sites": [["Cu", "4i", 0.3428, 0, 0.1723], ["Cu", "8j", 0.1573, 0.3489, 0.3341], ["Au", "4g", 0, 0.1618, 0], ["Al", "2c", 0, 0, 0.5]], "relaxed_in": "r²SCAN", "before_relaxation": {"source": "a calculated one from the Alexandria database", "space_group": "C2/m", "cell": {"a": 6.082, "b": 12.004, "c": 3.598, "beta": 105.76}, "sites": [["Cu", "4i", 0.343, 0, 0.1716], ["Cu", "8j", 0.1588, 0.3493, 0.337], ["Au", "4g", 0, 0.1613, 0], ["Al", "2c", 0, 0, 0.5]]}}, "notes_on_the_results": {"notes": ["No lower state came from starting with parallel spins."]}, "run_times": {"relaxation_and_ground_state": ["The learned potential PET-MAD, first guess at the structure, which DFT may not use (9 atoms): 15 s on 4 vCPUs (AMD EPYC).", "r²SCAN single point, 4 runs (9 atoms): from 13 s (240 k-points, light settings) to 35 s (240 k-points, spin-polarised, light settings) on 4 vCPUs (Intel Xeon), summing to 90 s.", "r²SCAN single point (9 atoms, 672 k-points): 13 s on 16 vCPUs (AMD EPYC).", "r²SCAN relaxation, 2 runs (9 atoms): 10 s (375 k-points, 6 steps) and 14 s (672 k-points, 5 steps) on 16 vCPUs (AMD EPYC).", "r²SCAN single point with band energies (9 atoms, 384 k-points, bands at 492 k-points): 14 s on 16 vCPUs (AMD EPYC).", "r²SCAN single point with density of states (9 atoms, 160 k-points, 1,280-point k-mesh for the density of states): 10 s on 16 vCPUs (AMD EPYC).", "r²SCAN+SOC single point with density of states (9 atoms, 160 k-points, 1,280-point k-mesh for the density of states): 36 s on 16 vCPUs (AMD EPYC).", "Together these used 33 vCPU-minutes."]}}